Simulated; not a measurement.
{"property": "binding energies and charge levels of a defect pair", "host": "zinc-blende GaSb", "formula": "GaSb", "space_group": "F-43m", "defect": "Ga on a site of Sb next to Zn on a site of Ga", "symbol": "Ga_Sb–Zn_Ga", "method": "The defects' values and the gaps are calculated by DFT, and not measured. The main ones are the hybrid HSE06's, with r²SCAN's beside them where those were obtained. The program is the DFT code, a plane-wave PAW code, at 420 eV, with one mean-value k-point in each supercell. In every functional the cell is held at r²SCAN's lattice, and the host's sites and the distances between them are r²SCAN's. At each charge r²SCAN relaxed many starts in the small cell (sites, bonds made or broken, spins and random moves), and the best of those in the main cell. HSE06 then relaxed the best few at the charges that might be stable, with further starts where a carrier might settle on one atom. In the main cell the lowest states' energies add r²SCAN's change from that k-point to a 2×2×2 mesh. Charged cells have Kumagai and Oba's correction (Phys. Rev. B 89, 195205), by our own code, with the static permittivity. Band edges are the perfect crystal's in the same functional, a hybrid's from a coarse mesh plus r²SCAN's change to a fine one, and they aren't shifted to the measured gap. As a check of the size, r²SCAN's lowest structures were relaxed again in the large cell. There is no spin–orbit coupling, dispersion term or vibrational energy. Each run's spin is collinear and fixed. Open shells with no net spin were tried only on dangling bonds in a covalent crystal, or where some moments had turned over by themselves. Holes on separate anions were mostly tried only with parallel spins, so their net spin is undecided.", "known_error": "Against 60 measured levels of pairs, most of them in Si and none a deep one in an oxide, this method's HSE06 missed by 0.09 eV on average and by at most 0.42, so close levels or spins may be in the wrong order, and 14 of the 60 came out metastable or at or beyond a band's edge. Against 18 measured binding energies HSE06 missed by 0.21 eV on average and by at most 0.74, nearly always binding too strongly. Other functionals' values weren't checked against measurements. Levels in wide-gap oxides and nitrides are probably less sure, since they move with the share of exact exchange. The large cell moved about 95% of r²SCAN's levels and bindings by 0.09 eV or less, though it tends to move a layered host's further. Searching 61 defects again, with three times the random moves, found a lower state in HSE06 for 5 of them, by 0.2 to 0.5 eV, and at 7 of 183 stable charges.", "definitions": "The two parts are nearest neighbours of their kinds of site, and an interstitial lies beside its partner or on an atom beside it. A binding energy is the separate parts' energy less the pair's, so it's positive where they attract. At a fixed charge the parts share it in the cheapest way that their counted states allow, which may leave a hole (h⁺) or an electron (e⁻) to the crystal. At a given Fermi level each has its own stable charge, and electrons come and go at that level. A neutral defect is the lowest of its neutral state and its charged ones with their carriers given to the crystal, at the band's edge or self-trapped. Each charge has the lowest sites, shape and spin that were found for it, so a level may join states on unlike sites. Levels are thermodynamic. Stable charges, structures and unlabelled values are HSE06's. A level at or just beyond an edge is of a localised state, and may lie inside the real gap, above all where HSE06's is too narrow. Another functional's values are for the same charges, from its own valence band, and may lie outside its own gap. They're left out where no such state was obtained in it, or its lowest isn't counted. A state isn't counted if a carrier has over 30% of its weight spread on the far half of the atoms, so shallow, hydrogen-like levels are missing, and such a donor or acceptor shows as charged across the gap. Nor is one in which the host breaks down at an extreme charge, by joining its anions with more holes than the parts bring or by further atoms leaving their sites, though most that have a milder charge's shape do count, as do most pairs with v_O at +2. Such states weren't searched in full. A state's energy is its cell's less the perfect cell's, with its electrons exchanged at the valence band's top and no reservoir for its atoms. Its nearest atoms are in Å from its middle. An atom's moment is the spin in its share of the cell, which can be a neighbour's dangling bond's. A small v is a vacancy.", "notes_with_values_in_HSE06_unless_they_name_another_method": ["Some of these results are doubtful; see the notes after them."], "band_gap_eV": {"HSE06": 0.76, "r2SCAN": 0.41}, "binding_energies": {"at_fixed_charge": [{"reaction": "Ga_Sb(0) + Zn_Ga(-1) → Ga_Sb–Zn_Ga(-1)", "binding_eV": {"HSE06": 0.36}}, {"reaction": "Ga_Sb(-1) + Zn_Ga(-1) → Ga_Sb–Zn_Ga(-2)", "binding_eV": {"HSE06": -0.28}}], "by_fermi_level_in_HSE06": [{"fermi_level": "the valence band's top", "reaction": "Ga_Sb(0) + Zn_Ga(-1) → Ga_Sb–Zn_Ga(-1)", "binding_eV": {"HSE06": 0.36}}, {"fermi_level": "mid-gap", "reaction": "Ga_Sb(-2) + Zn_Ga(-1) → Ga_Sb–Zn_Ga(-1) + 2 e⁻", "binding_eV": {"HSE06": -0.07}}, {"fermi_level": "the conduction band's bottom", "reaction": "Ga_Sb(-2) + Zn_Ga(-1) → Ga_Sb–Zn_Ga(-2) + e⁻", "binding_eV": {"HSE06": -0.81}}], "between_neutral_defects_in_HSE06": {"binding_eV": {"HSE06": 0.36}, "with_their_carriers_in_the_crystal": ["Ga_Sb–Zn_Ga(-1)", "Zn_Ga(-1)"]}}, "stable_charges_in_HSE06": [-1, -2], "charge_transition_levels": [{"transition": "(-1/-2)", "above_valence_band_eV": {"HSE06": 0.73, "r2SCAN": 0.44, "r2SCAN_in_the_large_cell": 0.44}, "below_conduction_band_in_HSE06_eV": 0.03}], "parts_alone": {"Ga_Sb": {"stable_charges_in_HSE06": [0, -1, -2], "charge_transition_levels": [{"transition": "(0/-1)", "above_valence_band_eV": {"HSE06": 0.09}, "below_conduction_band_in_HSE06_eV": 0.67}, {"transition": "(-1/-2)", "above_valence_band_eV": {"HSE06": 0.23}, "below_conduction_band_in_HSE06_eV": 0.53}]}, "Zn_Ga": {"stable_charges_in_HSE06": [-1], "charge_transition_levels": []}}, "states": [{"method": "HSE06, with r²SCAN's change to the finer mesh in its energy", "charge": -1, "stable_for_fermi_levels_eV": [0.0, 0.73], "net_spin_μB": 0, "structure": "One Ga lies 0.39 Å from a 4-fold site of Sb, with 3 Ga at 2.45 Å. One Zn lies 0.39 Å from a 4-fold site of Ga, with 3 Sb at 2.58 to 2.59 Å. Those two atoms are 3.44 Å apart.", "energy_eV": {"HSE06": 3171.776}, "of_which_Kumagai_Oba_correction_eV": 0.099, "nearest_atoms": ["Ga 0.99 0.99 0.99", "Zn -0.99 -0.99 -0.99", "Ga 2.20 2.19 -0.77", "Ga -0.77 2.19 2.20", "Ga 2.21 -0.75 2.21", "Sb -2.29 0.83 -2.29", "Sb -2.28 -2.28 0.84", "Sb 0.84 -2.28 -2.28"], "next_state_found": {"method": "HSE06", "higher_by_eV": {"HSE06": 0.53}, "net_spin_μB": 2, "structure": "One Ga lies on a 4-fold site of Sb, with 3 Ga at 2.44 to 2.52 Å and 1 Zn at 2.60 Å. One Zn lies on a 4-fold site of Ga, with 1 Ga at 2.60 Å and 3 Sb at 2.62 to 2.64 Å. Those two atoms are 2.60 Å apart. Its largest moments, in μB, are 0.41 on Ga, 0.21 on Zn, 0.12 on Ga and 0.12 on Ga."}}, {"method": "HSE06, with r²SCAN's change to the finer mesh in its energy", "charge": -2, "stable_for_fermi_levels_eV": [0.73, 0.76], "net_spin_μB": 1, "structure": "One Ga lies on a 4-fold site of Sb, with 3 Ga at 2.45 Å and 1 Zn at 2.62 Å. One Zn lies on a 4-fold site of Ga, with 1 Ga at 2.62 Å and 3 Sb at 2.63 to 2.64 Å. Those two atoms are 2.62 Å apart. Its largest moments, in μB, are 0.29 on Ga and 0.22 on Zn.", "energy_eV": {"HSE06": 3172.507}, "of_which_Kumagai_Oba_correction_eV": 0.332, "nearest_atoms": ["Ga 0.75 0.76 0.75", "Zn -0.75 -0.76 -0.75", "Ga 2.14 2.12 -0.74", "Ga -0.74 2.12 2.14", "Ga 2.13 -0.73 2.13", "Sb -2.29 0.74 -2.29", "Sb -2.29 -2.29 0.75", "Sb 0.75 -2.29 -2.29"]}, {"method": "HSE06, with r²SCAN's change to the finer mesh in its energy", "charge": -3, "stable_for_fermi_levels_eV": null, "net_spin_μB": 0, "structure": "One Ga lies on a 4-fold site of Sb, with 1 Zn at 2.40 Å and 3 Ga at 2.43 Å. One Zn lies on a 4-fold site of Ga, with 1 Ga at 2.40 Å and 3 Sb at 2.65 Å. Those two atoms are 2.40 Å apart.", "energy_eV": {"HSE06": 3173.365}, "of_which_Kumagai_Oba_correction_eV": 0.688}], "search": {"charges_tried": [-5, -4, -3, -2, -1, 0, 1], "r2SCAN_relaxations_in_the_small_cell": 268, "r2SCAN_relaxations_in_the_main_cell": 24, "HSE06_relaxations": 8}, "host_crystal": {"lattice": "relaxed in r²SCAN", "primitive_cell_Å": ["3.0663 -3.0663 0.0000", "-3.0662 0.0000 -3.0659", "3.0663 3.0663 0.0000"], "atoms_Å": ["Ga 3.0663 3.0663 0.0000", "Sb 1.5332 -1.5332 -1.5330"], "static_permittivity_in_r2SCAN_xx_yy_zz": [16.8, 16.8, 16.8], "supercells": {"small": {"atoms": 64, "nearest_image_Å": 12.3}, "main": {"atoms": 216, "nearest_image_Å": 18.4, "matrix": [[3, 6, 3], [3, 0, 3], [3, 0, -3]], "k_point": [0.23, -0.23, -0.25]}, "large": {"atoms": 384, "nearest_image_Å": 24.5}}}, "notes_on_the_results": {"notes_with_values_in_HSE06_unless_they_name_another_method": ["Ga_Sb(0) has another spin within 0.1 eV, so its spin is undecided.", "Ga_Sb(0) is at one k-point alone, with no change to the finer mesh.", "Ga_Sb(-1) is at one k-point alone, with no change to the finer mesh."]}, "run_times": ["search of many r²SCAN relaxations, four at a time, in the small cell, 11 runs (64 atoms): 848 to 2,501 s each on 16 vCPUs (AMD EPYC).", "r²SCAN relaxation, in the main cell, 26 runs: 6 to 18 s each on one H100.", "HSE06 band edges, in the primitive cell (2 atoms): 10 s on 32 vCPUs (AMD EPYC).", "r²SCAN band edges, in the primitive cell, 2 runs (2 atoms): 6 to 26 s each on 32 vCPUs (AMD EPYC).", "HSE06 relaxation, in the main cell, 9 runs: 19 to 62 s each on one H100.", "r²SCAN single point, in the main cell on 2×2×2 k-points, 10 runs: 13 to 24 s each on one H100.", "r²SCAN single point, in the main cell, 3 runs: 5 to 9 s each on one H100.", "r²SCAN relaxation, in the large cell, 4 runs: 14 to 33 s each on one H100."]}